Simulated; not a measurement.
{"formula": "MgCdTe2", "space_group": "P-4m2", "property": "point defect", "of": {"defect": "Cd vacancy"}, "method": {"name": "HSE06 supercell at one k-point, with the atoms held where r²SCAN+rVV10 left them after a search in PBEsol, and corrected for its size", "program": "VASP 6.6.1, with our DFT code for the band gap and the permittivities, and pydefect 0.10.1 for the correction", "known_error": "This sort of defect wasn't checked systematically, but donors' levels deeper than 0.1 eV were 0.3 eV from measured ones on average, and anion vacancies' 0.5 eV; it binds localised holes less deeply than our study in r²SCAN, by up to 2 eV in the widest gaps."}, "notes": ["Charges from +4 to −2 were calculated, in a supercell of 48 atoms whose images lie 12.1 Å apart. There, at one mean-value k-point, away from Γ, VASP relaxed 30 defect structures with PBEsol, and then, with r²SCAN+rVV10, the best at each charge that the defect held. A relaxation stops, often at its first step in the second functional, once it is predicted to gain under 4 meV more in the first or 8 meV in the second, and that gain is counted. One that runs out of steps may have up to 50 meV left. The size correction (after Kumagai and Oba) uses a static permittivity of 8.6 to 8.7 by axis.", "The remaining notes are on the crystal's structure and ground state.", "The gap in r²SCAN+rVV10 is typically 20 to 30% too narrow, by our tests.", "With spin–orbit coupling a gap in r²SCAN+rVV10 is usually too narrow, so it needn't be nearer the real one than the gap without."], "caution": "Some of these results are doubtful; see the notes after them.", "structure": {"cell": {"a": 4.589, "c": 6.454}, "sites": [["Mg", "1a", 0, 0, 0], ["Cd", "1c", 0.5, 0.5, 0.5], ["Te", "2g", 0, 0.5, 0.2445]], "relaxed_in": "r²SCAN+rVV10", "starting_structure": "a calculated one from the Materials Project"}, "values": {"host_band_gap_eV": 2.37, "stable_charges": [2, 0, -1, -2], "further_charges_may_be_stable": true, "transition_levels": [{"charges": "+2/0", "above_valence_band_eV": 0.51, "below_conduction_band_eV": 1.85}, {"charges": "0/-1", "above_valence_band_eV": 0.87, "below_conduction_band_eV": 1.49}, {"charges": "-1/-2", "above_valence_band_eV": 0.88, "below_conduction_band_eV": 1.48}]}, "ground_state": {"method": "r²SCAN+rVV10", "program": "our DFT code", "energy_above_hull_meV_per_atom": 3, "magnetic_order": "none"}, "notes_on_the_results": {"notes": ["VASP then ran HSE06 on six of the defect's structures and on the perfect cell, with the atoms held. Those are the states that were stable in r²SCAN or might become so, and the hybrid hasn't tested any other charge. The valence-band top is the perfect cell's highest level, moved by r²SCAN's step from its k-point to the true top, and the gap of 2.4 eV is HSE06's by our DFT code. These values leave out spin–orbit coupling, which narrows the ground state's gap by 0.25 eV.", "As the Fermi level rises through the gap, the defect's charge goes from +2 to 0, then −1, then −2. (+2/0) lies 0.51 eV above the valence-band top and 1.85 eV below the conduction-band bottom. It takes more than one electron at once, and there the charge +1 lies at most 0.51 eV higher (which is what a free hole adds to the charge of 0), so the size of any negative U isn't known. (0/−1) lies 0.87 eV above the valence-band top and 1.49 eV below the conduction-band bottom. (−1/−2) lies 0.88 eV above the valence-band top and 1.48 eV below the conduction-band bottom.", "Counting from the valence-band top, the study from r²SCAN+rVV10's energies, in the same gap, has (+2/−1) unsettled at 0.38 eV; (−1/−2) at 1.14 eV. That study's energy at a charge of −1 isn't plain r²SCAN's, whose self-interaction tends to spread a carrier. The trapped hole's energy is taken from its orbital, as calculated in the same structure without that carrier.", "At a charge of −2, its 4 nearest Te (at first 2.83 Å away) move about 0.25 Å inwards. At a charge of −1, with one unpaired electron and 60% of the atoms' spin on two Te, its 4 nearest Te (at first 2.83 Å away) move about 0.25 Å inwards. At a charge of 0, its 4 nearest Te (at first 2.83 Å away) move by 0.2 to 0.7 Å inwards, and two Te have formed a bond of 2.83 Å. At a charge of +2, one Te atom nearby moves 3.5 Å, into the empty site, and then has 3 Te at 2.91 to 2.96 Å.", "With self-interaction taken out, the study in r²SCAN traps a hole 1.14 eV from the valence-band top, at a charge of −1. Methods can differ by half an eV or more on such a carrier, even on one structure.", "At a charge of 0 at least one starting structure didn't settle, or rearranged the whole cell, and is left out. At a charge of 0 or above, the vacancy's holes can bond the anions around it in many ways. So further starting structures brought those anions together, or moved one towards the empty site. The most promising new structures, if any, were also relaxed in r²SCAN+rVV10, and count where it finds them clearly lower. A still lower one isn't ruled out.", "At a charge of +2 it has in effect become Te on Cd's site beside a vacancy of Te. No barrier to that change was calculated, so a plain vacancy may persist, with other levels. Only the nearest neighbours are listed, so longer bonds may be left out.", "The charge −1 is stable by only 0.01 eV, which is within this method's error, so it may not be stable at all."]}, "run_times": {"this_property": ["Our DFT code, r²SCAN single point, 2 runs (4 atoms): 6 s (64 k-points) and 6 s (256 k-points) on 4 vCPUs (AMD EPYC).", "Our DFT code, r²SCAN single point with band energies, 3 runs (4 atoms): from 4 s (245 k-points, bands at 4 k-points) to 9 s (64 k-points, bands at 66 k-points) on 4 vCPUs, summing to 19 s.", "Our DFT code, HSE06 single point with band energies (4 atoms, 64 k-points, bands at 1 k-point): 11 s on 16 vCPUs (AMD EPYC).", "Our DFT code, r²SCAN DFPT Γ-point phonons, permittivity and Born charges with their ground state (4 atoms, 108 k-points, further k-points of its own for the field's response): 1.9 min on 4 vCPUs (Intel Xeon Platinum 8259CL).", "pydefect, finite-size charge corrections, 42 runs: 1 to 4 s each on 4 vCPUs, summing to 99 s.", "Its runs, timed or not, include those on the perfect crystal, and the semilocal search for the defect's structures."]}}